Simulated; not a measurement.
{"formula": "Y6FeSi2S14", "space_group": "P3", "property": "surface energy and band edges", "of": {"face": "(2 0 -2 1)", "terminations": ["half a plane of S, with S at 0.32 Å and S at 0.54 Å beneath it as cut", "half a plane of S, with S at 0.08 Å and FeS at 0.31 Å beneath it as cut"]}, "method": {"name": "r²SCAN on a slab", "program": "dft"}, "notes": ["The cut leaves half of one plane on each side, and a face that ends in a whole plane can have very different values.", "The cut breaks 14.4 Y–S (2.71 to 3.25 Å), 1.1 Fe–S (2.50 to 2.56 Å) and 0.7 Si–S (2.13 Å) bonds per nm², for the two new faces together.", "The slab's two sides differ, so its energy and stress are their means, and any pair of numbers is in the order of the terminations.", "The slab is bare and stoichiometric. A learned potential (PET-OMat) chose its cut.", "The remaining notes are on the crystal's structure and ground state.", "r²SCAN can choose the wrong magnetic order, or give one to a crystal that really has none."], "caution": "Some of these results are doubtful; see the notes after them.", "structure": {"cell": {"a": 9.82, "c": 5.695}, "sites": [["Y", "3d", 0.1311, 0.358, 0], ["Y", "3d", 0.356, 0.2253, 0.4982], ["Fe", "1a", 0, 0, 0.7859], ["Si", "1b", "1/3", "2/3", 0.4159], ["Si", "1c", "2/3", "1/3", 0.9094], ["S", "1b", "1/3", "2/3", 0.7841], ["S", "1c", "2/3", "1/3", 0.278], ["S", "3d", 0.0927, 0.2463, 0.5449], ["S", "3d", 0.1057, 0.5832, 0.2678], ["S", "3d", 0.2478, 0.1568, 0.0244], ["S", "3d", 0.5233, 0.1057, 0.7617]], "relaxed_in": "r²SCAN", "starting_structure": "a calculated one from the Materials Project", "slab": {"atoms": 276, "thickness_A": 20.5, "surface_cell": {"a": 15.06, "b": 19.57, "gamma": 109.1}}}, "values": {"mean_surface_energy_J_per_m2": null, "ionisation_energy_eV": null, "electron_affinity_eV": null}, "ground_state": {"method": "r²SCAN", "program": "dft", "energy_above_hull_meV_per_atom": 0, "magnetic_order": "antiferromagnetic", "kind_of_order_is_decided_in_this_method": false}, "notes_on_the_results": {"notes": ["As cut, the slab has an electric field inside, from a polar cut or from charge that passes between its sides, and it wasn't relaxed. Another termination of this face needn't have one. Such a field tilts a slab's levels, and makes its energy depend on its thickness. So its figures are unreliable, and none is given as a value.", "The remaining notes are on the crystal's structure and ground state.", "The magnetic order is undecided, since the lowest states are too close to rank with confidence.", "A distortion to a lower symmetry strains the crystal by up to 0.4% and shifts atoms by up to 0.04 Å, which is averaged out in the structure that is given.", "Without a U, the gap in r²SCAN of a compound with moments on an open d shell can be several times too narrow."], "on_the_method": {"known_error": "None applies, since it gives no value."}}, "run_times": {"this_property": ["The learned potential PET-OMat, first guess at the structure, which DFT may not use (46 atoms): 9 s on 4 vCPUs (AMD EPYC).", "The learned potential PET-OMat, screening and relaxations of candidate slabs, 7 runs: from 14 s (at most 96 atoms) to 4.8 min (at most 200 atoms, 1 face) on 16 vCPUs, summing to 17 min.", "r²SCAN single point, 24 runs (spin-polarised): from 61 s (46 atoms, 40 k-points) to 27 min (138 atoms, 9 k-points, cell with vacuum) on 16 vCPUs, summing to 4.4 h.", "r²SCAN single point, 11 runs (spin-polarised, cell with vacuum): from 18 min (138 atoms, 24 k-points) to 64 min (276 atoms, 12 k-points) on 32 vCPUs (Intel Xeon), summing to 6.1 h.", "r²SCAN relaxation in a fixed cell, 4 runs (4 k-points, spin-polarised, cell with vacuum): from 4.6 min (92 atoms, 7 steps) to 12 min (138 atoms, 6 steps) on 16 vCPUs (Intel Xeon), summing to 29 min.", "r²SCAN single point with band energies, 4 runs (spin-polarised): from 78 s (46 atoms, 12 k-points, bands at 1 k-point) to 21 min (138 atoms, 9 k-points, bands at 14 k-points, cell with vacuum) on 16 vCPUs (Intel Xeon), summing to 42 min.", "HSE06 single point with band energies (46 atoms, 8 k-points, bands at 1 k-point, spin-polarised): 2.5 min on 32 vCPUs (Intel Xeon).", "HSE06 single point (92 atoms, 4 k-points, spin-polarised, cell with vacuum): 27 min on 16 vCPUs (Intel Xeon).", "HSE06 single point (92 atoms, 4 k-points, spin-polarised, cell with vacuum): 9.6 min on 32 vCPUs (Intel Xeon).", "Together these used 302 vCPU-hours.", "These runs were for 10 cuts of its faces together."]}}